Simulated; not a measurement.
{"property": "migration barrier of a dopant or an impurity", "host": "SiC", "host_structure": "3C", "guest": "Pt", "defect": "interstitial Pt", "charge": 0, "unpaired_electrons": 0, "choice_of_charge": "A rough first look in r²SCAN tried the charges +2, +1 and 0. This one was taken as the lowest of those over part of the gap. It needn't be the stable one at a given Fermi level.", "definition": "The highest point of the lowest path that was found on which the guest can travel without end in at least one direction, counted from the defect's lowest form (a form is a relaxed local minimum), at a fixed charge and spin. As for diffusion in equilibrium, the path needn't pass through that form, though a guest that starts there has to get out of it first. The guest may take a host atom's site while that atom stays beside it (within 3.3 Å for the lowest form, unless the path has a lower one, and about 4.7 Å on the way, or 0.3 Å more in the larger cell). It leaves out the energy to form the defect, and any trapping at others.", "method": "Plane-wave PAW DFT in our DFT code, on the host's r²SCAN lattice, with the supercell fixed and all atoms free. Forms were relaxed from many starts and joined by climbing-image elastic bands, in r²SCAN at 420 eV, in 128 sites with one mean-value k-point. The search then went on from its low forms and hops in 250 sites with one mean-value k-point. In all it took 82 relaxations and 73 bands in r²SCAN. r²SCAN's barrier is from single points on the deciding structures, at 520 eV with 2×2×2 k-points. HSE06's adds to each of those the change from r²SCAN to HSE06 in the 128-site cell, where both relaxed the forms and the bands. HSE06 had no search of its own. The barrier has no spin polarisation. Single points at 420 eV, with the searches' k-points, then tested the lowest form and the highest saddle against r²SCAN's triplet and, if that lay under 2.5 eV above, against a start with opposite spins. Warnings about magnetism can come from those. There is no zero-point, thermal, spin–orbit or added dispersion term.", "known_errors": "Against measured barriers of interstitials, r²SCAN missed 13 in covalent semiconductors, mostly silicon, by 0.11 eV on average (at worst 0.75 too low); 5 of H, Li and He in TiO₂, SnO₂ and In₂O₃ by 0.42 eV on average (at worst 1.15 too low); and 10 loosely measured ones, most in nitrides, by 0.43 eV on average (at worst 1.15 too low). HSE06 did about as well. None was of a halogen or in HfO₂, ZrO₂ or Al₂O₃, and a measured barrier can include trapping or be along a harder direction. The search can miss a lower form or path. A second one, with other random starts and twice the effort, moved 3 of 97 barriers by over 0.1 eV. VASP, on the same structures, came within 0.02 eV of 18 r²SCAN barriers of closed-shell defects in hosts with a gap, on average, and 0.11 at worst.", "migration_barrier_eV": {"r2SCAN": 2.22, "HSE06": 2.3}, "r2SCAN_barrier_is_for_travel": "in all three dimensions", "directions": {"about": "These are r²SCAN's as relaxed, and those by extent count from form A. Directions and planes are in the conventional cell, and stand for their equivalents, which together may span more dimensions than one path does. All but the lowest had a lighter search, and so are upper bounds.", "r2SCAN_barriers_by_extent_of_travel_eV": {"in all three dimensions": 2.17}}, "path": {"about": "Structures and energies here are r²SCAN's as relaxed, before the final single points, and energies count from form A. A letter stands for all of a form's copies by symmetry, and a hop may be taken either way. Up to five of the lowest forms are listed, with those on the path. Other atoms than those named may lie well off their sites. A hop's end can differ from its form's energy, since with few k-points the copies do, and since nearly alike structures count as one form.", "forms": {"A": {"r2SCAN_energy_eV": 0.0, "is": "Pt between the sites. Nearest to the guest are 2 C at 2.00 Å, 1 Si at 2.13 Å, 2 C at 2.30 to 2.31 Å and 4 Si at 2.38 to 2.39 Å."}, "B": {"r2SCAN_energy_eV": 0.48, "is": "Pt 0.3 Å from a site of C, with a displaced C atom 2.2 Å from it. Nearest to the guest are 4 Si at 2.23 to 2.25 Å and 1 C at 2.24 Å."}, "C": {"r2SCAN_energy_eV": 1.01, "is": "Pt 0.3 Å from a site of Si, with a displaced Si atom 2.1 Å from it. Nearest to the guest are 2 C at 2.03 Å, 1 Si at 2.14 Å and 2 C at 2.47 Å."}, "D": {"r2SCAN_energy_eV": 1.34, "is": "Pt 0.4 Å from a site of C, with a displaced C atom 2.0 Å from it. Nearest to the guest are 1 C at 2.04 Å and 4 Si at 2.19 to 2.30 Å."}}, "hops": [{"hop": 1, "between": ["A", "A"], "largest_moves": "Pt by 2.4 Å", "r2SCAN_energies_along_it_eV": [-0.06, 0.3, 1.06, 2.17, 1.08, 0.2, -0.04], "is_the_highest": true}, {"hop": 2, "between": ["A", "A"], "largest_moves": "Pt by 0.7 Å", "r2SCAN_energies_along_it_eV": [-0.06, 0.07, 0.2, 0.08, -0.04]}], "a_sequence_of_hops_that_repeats": [1, 2], "at_the_highest_saddle": "Nearest to the guest are 1 C at 1.99 Å, 4 Si at 2.06 to 2.39 Å and 2 C at 2.28 to 2.29 Å."}, "r2SCAN_as_relaxed_by_sites_in_the_supercell_eV": {"128": 2.26, "250": 2.17, "128, for the larger cell's form and saddle": 2.22}, "structures": {"about": "The cells are the host's r²SCAN ones. The atoms are those within 4.5 Å of the guest, in Å from it, as r²SCAN relaxed them. The saddle needn't lie beside the lowest form.", "space_group": "F-43m (216)", "conventional_cell_ang": [[4.356, 0.0, 0.0], [0.0, 4.356, 0.0], [0.0, 0.0, 4.356]], "supercell_ang": [[0.0, 10.891, 10.891], [10.891, 0.0, 10.891], [10.891, 10.891, 0.0]], "lowest_form": ["Pt 0.00 0.00 0.00", "C -0.63 1.34 1.34", "C -0.39 -1.39 -1.39", "Si -2.10 0.23 0.23", "C 1.66 1.14 -1.12", "C 1.66 -1.12 1.14", "Si 0.50 2.33 0.03", "Si 0.50 0.03 2.33", "Si 0.54 -0.04 -2.32", "Si 0.54 -2.32 -0.04", "Si 2.74 0.02 0.02", "C -2.91 1.18 -1.09", "C -2.91 -1.09 1.18", "C -0.61 1.10 -3.26", "C -0.61 -3.26 1.10", "Si -1.70 2.18 -2.14", "Si -1.70 -2.14 2.18", "C -0.62 3.31 -1.07", "C -0.62 -1.07 3.31", "Si -1.73 -2.21 -2.21", "Si -1.78 2.29 2.29", "C 1.60 3.32 1.14", "C 1.60 1.13 3.32", "C 1.66 -1.10 -3.33", "C 1.66 -3.33 -1.10", "C 3.78 -1.08 -1.08", "C 3.77 1.12 1.12", "Si 2.69 -2.18 -2.18", "Si 2.67 2.21 2.21", "Si 2.69 2.22 -2.18", "Si 2.69 -2.18 2.22", "C -2.81 -1.07 -3.25", "C -2.81 -3.25 -1.07", "Si -3.91 0.02 -2.17", "Si -3.91 -2.17 0.02"], "highest_saddle": ["Pt 0.00 0.00 0.00", "C -0.55 -1.83 0.56", "Si 1.45 -0.14 -1.46", "Si -1.54 -0.55 1.55", "C 2.14 0.75 0.24", "C -0.24 0.76 -2.14", "Si 0.85 1.77 1.36", "Si -1.36 1.77 -0.85", "C -2.50 0.64 0.29", "C -0.29 0.64 2.50", "C -0.24 2.87 0.24", "Si -1.39 -2.67 -0.81", "Si 0.81 -2.67 1.39", "Si 3.05 -0.44 1.33", "Si -1.33 -0.44 -3.06", "C 2.12 -1.63 -2.12", "C 1.92 -1.52 2.41", "C -2.41 -1.52 -1.93", "Si 0.83 -0.45 3.53", "Si -3.53 -0.45 -0.83", "Si 3.11 1.81 -0.88", "Si 0.87 1.82 -3.12", "C -2.57 -1.61 2.56", "C 1.96 2.85 -1.96", "Si 0.85 3.93 -0.85", "Si 3.06 -2.64 -0.85", "Si 0.85 -2.64 -3.06", "C 1.93 -3.69 0.24", "C -0.24 -3.69 -1.93", "Si -3.54 1.75 1.35", "Si -1.36 1.75 3.54", "C 1.94 2.83 2.44", "C -2.44 2.83 -1.95", "Si -1.34 3.93 1.34", "C 4.12 -1.54 0.23", "C -0.23 -1.54 -4.12", "C -2.43 2.83 2.43", "Si 3.16 -0.45 -3.16"]}, "warnings_in_any_run_including_those_set_aside": {"cutoff_below_recommended": "The cutoff of 420 eV is below the recommended 500 eV.", "lost_moment": "An atom or the cell lost its initial magnetic moment.", "changed_spin": "The magnetic moment of an atom or the cell changed by 0.1 Bohr magnetons between two SCF runs.", "neb_end_point": "The last end point has a residual force of 0.0732 eV/Å, so the barrier from this end point is underestimated.", "barrier_in_doubt": "The path is highest at an end point, so it has no barrier, to the accuracy of force_tolerance."}, "run_times": ["a first look at one charge, with several r²SCAN relaxations side by side, in our DFT code (129 atoms): 218 s on 16 vCPUs (AMD EPYC).", "a stretch of the search, which is many r²SCAN relaxations and elastic bands, in our DFT code, 3 runs (129 to 251 atoms): 786 to 6,234 s each on 16 vCPUs (AMD EPYC).", "r²SCAN single point, in our DFT code, 2 runs (129 atoms): 20 s each on 16 vCPUs (AMD EPYC).", "r²SCAN single point, at the higher cutoff and on the finer mesh, in our DFT code, 2 runs (251 atoms): 104 to 140 s each on 16 vCPUs (AMD EPYC).", "relaxations in r²SCAN and then in HSE06, in our DFT code (129 atoms): 89 s on 16 vCPUs (AMD EPYC).", "elastic bands in r²SCAN and then in HSE06, with their ends' relaxations, in our DFT code (129 atoms): 427 s on 16 vCPUs (AMD EPYC).", "HSE06 single point, in our DFT code (129 atoms): 61 s on 16 vCPUs (AMD EPYC).", "r²SCAN single points that test a closed shell against spin-polarised states, in our DFT code (251 atoms): 243 s on 16 vCPUs (AMD EPYC).", "r²SCAN and HSE06 single points that test a closed shell against spin-polarised states, in our DFT code, 2 runs (129 atoms): 317 to 399 s each on 16 vCPUs (AMD EPYC)."]}